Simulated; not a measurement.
{"formula": "Mo3P", "space_group": "I-42m", "property": "surface energy and work function", "of": {"face": "(1 0 0)", "termination": "Mo, with P (out of Mo2P) at 0.62 Å, 2 Mo (out of Mo2P) at 1.51 Å and 2 Mo at 2.57 Å beneath it as cut"}, "method": {"name": "r²SCAN on a slab", "program": "dft", "known_error": "In our r²SCAN tests, work functions were 0.2 eV too low on average and up to 0.7 (37 faces of 16 crystals), and five elements' mean surface energies within 21% of measurement; compounds' are untested."}, "notes": ["The surface stress is rough: in our test on one face of a metal, it went from 0.8 to 1.9 N/m with the mesh and the thickness.", "The cut isn't flat, but goes round some atoms.", "The cut breaks 55.1 Mo–Mo (2.76 to 3.18 Å) and 16.9 Mo–P (2.49 Å) bonds per nm², for the two new faces together.", "The slab is bare and stoichiometric. A learned potential (PET-OMat) chose its cut and starting positions, from which r²SCAN relaxed it. A reconstruction may have been missed, and no other thickness was tried."], "structure": {"cell": {"a": 9.799, "c": 4.817}, "sites": [["Mo", "8f", 0.355, 0, 0], ["Mo", "8i", 0.0923, 0.0923, 0.2334], ["Mo", "8i", 0.2012, 0.2012, 0.7334], ["P", "8g", 0.2915, 0, 0.5]], "relaxed_in": "r²SCAN", "starting_structure": "a measured one from the Crystallography Open Database", "slab": {"atoms": 48, "thickness_A": 14.7, "surface_cell": {"a": 4.82, "b": 9.8, "gamma": 90.0}}}, "values": {"surface_energy_J_per_m2": 2.47, "work_function_eV": 3.72, "tensile_surface_stress_averaged_over_directions_N_per_m": 0.4, "outer_atoms_move_out_from_slab_middle_A": {"Mo": -0.25}}, "ground_state": {"method": "r²SCAN", "program": "dft", "energy_above_hull_meV_per_atom": 0, "magnetic_order": "none"}, "run_times": {"this_property": ["The learned potential PET-OMat, first guess at the structure, which DFT may not use (16 atoms): 8 s on 4 vCPUs (AMD EPYC).", "The learned potential PET-OMat, screening and relaxations of candidate slabs, 3 runs (at most 112 atoms): from 2.3 min (1 face) to 3.4 min (13 faces) on 16 vCPUs (AMD EPYC), summing to 8.4 min.", "r²SCAN relaxation in a fixed cell, 4 runs (cell with vacuum): from 48 s (32 atoms, 64 k-points, 6 steps) to 5.4 min (96 atoms, 16 k-points, 9 steps) on 16 vCPUs (AMD EPYC), summing to 9.3 min.", "r²SCAN single point, 8 runs: from 35 s (16 atoms, 960 k-points) to 3.2 min (96 atoms, 30 k-points, cell with vacuum) on 16 vCPUs (AMD EPYC), summing to 12 min.", "Together these used 7.8 vCPU-hours.", "These runs were for 4 cuts of its faces together."]}}